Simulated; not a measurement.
{"material": "amorphous Zn₇₈Sn₂₂ oxide", "nominal_atomic_percent": {"O": 54.95, "Sn": 9.91, "Zn": 35.14}, "how_its_cells_were_made": "The learned potential PET-MAD-S 1.6 cooled 6 melts of about 101 atoms (starting temperature 3000 to 3400 K) at 65 to 210 K/ps, with its pressure corrected to DFT's, to 45% of their starting temperature, and then to 300 K in a few ps. VASP, in r²SCAN+rVV10 without spin, then relaxed each glass's atoms and volume at 0 K. Springs kept the hot anions from pairing. So fast a quench leaves more disorder than a real glass has, and the composition may really crystallise or unmix.", "cell": "Number 3 of 6. One cell's values scatter about the glass's.", "atoms_in_the_cell": {"O": 56, "Sn": 10, "Zn": 36}, "structure": {"method": "A learned potential's quench, last relaxed in r²SCAN+rVV10 by our DFT code.", "cubic_cell_side_angstrom": 10.627, "positions_angstrom": {"O": [[6.86, 9.63, 3.5], [5.59, 4.01, 3.04], [2.88, 2.94, 2.53], [6.73, 6.53, 1.0], [7.91, 3.76, 1.38], [7.55, 7.58, 8.95], [10.13, 3.64, 8.71], [10.57, 2.53, 3.65], [10.43, 6.4, 8.15], [5.64, 9.78, 9.21], [3.72, 8.61, 3.99], [3.68, 6.11, 2.13], [9.75, 10.37, 1.73], [10.43, 8.49, 9.94], [5.16, 7.8, 6.96], [9.45, 10.0, 4.75], [2.49, 6.67, 7.34], [8.52, 7.72, 6.04], [7.48, 4.21, 9.33], [6.36, 6.92, 3.94], [7.72, 1.54, 3.4], [3.66, 1.42, 10.15], [4.6, 5.55, 5.15], [5.84, 3.04, 5.66], [10.56, 5.13, 5.62], [0.19, 2.94, 0.86], [5.8, 1.91, 8.25], [2.22, 3.54, 9.31], [2.58, 9.2, 9.28], [4.39, 0.97, 4.2], [8.36, 4.98, 3.74], [8.78, 1.56, 9.97], [7.33, 5.28, 6.49], [8.88, 10.39, 8.09], [2.34, 4.33, 4.98], [6.38, 10.62, 6.3], [9.31, 7.55, 2.99], [4.7, 7.0, 9.7], [0.88, 9.14, 7.05], [3.38, 2.31, 7.04], [1.13, 7.72, 4.52], [4.61, 4.05, 0.04], [5.46, 1.02, 1.71], [1.88, 0.62, 1.35], [0.53, 1.71, 6.54], [4.92, 4.47, 7.85], [7.68, 9.59, 0.34], [1.78, 6.37, 10.06], [9.57, 5.66, 0.37], [8.31, 2.34, 6.86], [4.98, 8.87, 1.24], [0.57, 0.73, 9.21], [1.31, 8.34, 1.76], [3.39, 10.26, 6.71], [1.37, 10.48, 4.01], [0.91, 5.63, 2.63]], "Sn": [[6.26, 8.14, 10.37], [1.29, 7.8, 8.57], [9.78, 1.76, 8.05], [9.13, 3.61, 10.46], [0.03, 9.07, 3.19], [4.76, 1.13, 6.19], [6.85, 3.55, 7.51], [4.08, 2.95, 8.92], [9.43, 10.21, 10.18], [6.48, 4.97, 4.59]], "Zn": [[8.33, 5.92, 1.93], [2.7, 1.06, 3.13], [7.85, 8.13, 4.2], [2.44, 7.28, 3.03], [8.7, 3.15, 3.12], [7.61, 0.27, 4.87], [7.55, 0.04, 2.0], [4.91, 0.06, 0.13], [3.57, 5.85, 0.17], [3.67, 4.58, 3.42], [1.68, 6.09, 5.7], [5.85, 2.13, 3.36], [1.15, 3.8, 2.38], [0.75, 3.37, 5.48], [0.12, 1.34, 1.99], [6.4, 4.65, 0.33], [10.58, 0.94, 4.87], [6.95, 0.22, 8.18], [2.09, 9.56, 0.47], [5.32, 7.14, 2.3], [1.81, 0.2, 7.77], [4.21, 9.08, 8.11], [4.24, 2.54, 1.22], [4.98, 9.88, 3.08], [0.6, 6.6, 0.97], [4.78, 7.51, 5.11], [3.89, 4.01, 6.11], [4.33, 6.3, 7.94], [1.01, 4.9, 8.85], [9.63, 9.18, 6.63], [6.99, 7.42, 7.15], [9.15, 6.88, 9.58], [10.17, 6.0, 3.95], [1.65, 1.97, 10.39], [2.29, 9.22, 5.35], [9.22, 5.91, 6.68]]}}, "density": {"method": "The volume that VASP's r²SCAN+rVV10 gave after the learned potential's quench.", "known_error": "It was 4% from the measured density (root mean square) in 45 oxide glasses and dense films.", "g_per_cm3": 6.14}, "thermal_conductivity": {"method": "Calculated by the harmonic theory of Allen and Feldman, in r²SCAN+rVV10 without spin, by our plane-wave PAW DFT code. That relaxed the cell's atoms again at its volume, to 0.003 eV/Å, and found its force constants by perturbation theory, at 500 eV and Γ. They were interpolated to 4×4×4 wavevectors, with the long-ranged forces of the Born charges. A mode's diffusivity sums its couplings to the others by the heat flux, and we gave that sum's delta function a Gaussian's standard deviation of 0.96 meV, which is four spacings of the lower half of the modes. The modes have Bose–Einstein statistics, and the structure is frozen at every temperature. Anharmonicity, the long free paths of sound waves, any electrons' heat and a film's interfaces are left out.", "known_error": "It usually reads low, and it failed its check on films. For about 55 bulk oxide glasses at room temperature, it gave a median 0.8 of the measured value, and 0.65 to 1.1 for eight in ten. About a quarter of those were measured as diffusivities, which we multiplied by our own heat capacities. For 19 oxide and nitride films the median was 0.8 too, but that range was 0.5 to 1.6, and it predicted the changes between one laboratory's films no better than assuming none. In–Zn and In–Ga–Zn oxides read 0.45 to 0.75, and no oxide of Hf or Zr could be checked. Other temperatures are nearly unchecked, and the cold values can be much lower still, as Si₃N₄'s was at 100 K.", "at_300_k_w_per_m_k": 0.866, "along_x_y_and_z_at_300_k_w_per_m_k": [0.891, 0.864, 0.843], "by_temperature_w_per_m_k": {"100 K": 0.499, "150 K": 0.65, "200 K": 0.751, "250 K": 0.819, "300 K": 0.866, "400 K": 0.922, "500 K": 0.951, "600 K": 0.969}}, "dielectric_response": {"method": "Perturbation theory in r²SCAN+rVV10 by our DFT code, on a shifted 2×2×2 mesh, with the ions' part from the harmonic modes at Γ. One soft mode can dominate that part in a cell.", "known_error": "These weren't themselves checked against measurements. In 356 oxide cells both constants were a median 2% above those of a method in VASP, whose static constant erred by about 25% against measured oxides. That one was 1.6 to 1.8 times too high for five of nine films with much La or Zr, and only 0.4 to 0.6 of the four highest measured constants, those of Nb₂O₅, SrTa₂O₆, LaLuO₃ and a bismuth borate.", "electronic_dielectric_constant": 4.36, "static_dielectric_constant": 15.4, "mean_born_charges_e": {"O": -2.1, "Sn": 3.98, "Zn": 2.16}}, "notes_on_the_results": {"remarks": ["1 of the 6 melts showed Bragg peaks at first, and ended amorphous only when cooled again, faster."]}, "run_times": ["r²SCAN+rVV10 relaxation, perturbation theory with a field and Allen–Feldman sums in our DFT code (102 atoms): 693 s on 16 vCPUs (AMD EPYC)."]}